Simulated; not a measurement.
{"formula": "CsRb2PuF6", "space_group": "P2_1/c", "property": "magnetic ground state among collinear orders", "method": {"name": "r²SCAN", "program": "dft", "known_error": "On compounds of Ce, Yb and the actinides in our tests, it told rightly whether a magnet has a net moment or is an antiferromagnet in 29 of 41, and gave moments to 30 of 43 that have no magnetic order."}, "notes": ["The moments are spins alone, and a site's is that within a sphere whose radius is about 0.4 of its atom's shortest bond.", "The values with spin–orbit coupling rest on a further run, with no atom moved and the spins started along c. All the others leave it out. A small change in an actinide's spin doesn't show that the coupling matters little.", "A partly filled 5f shell has several states in r²SCAN, and a calculation can end in one that is up to 0.1 eV per atom above the lowest, with another gap and another ranking of the magnetic orders.", "The moments on plutonium are the spins alone, without the orbital moment, which opposes the spin and is usually as large or larger. The real moments on plutonium, and their order, may be quite different, or they may vanish. With five 5f electrons plutonium's real moment is about 1 μB at most, and with six it is zero, so a larger spin here doesn't mean a larger real moment.", "This is the lowest state found from eight collinear starts.", "r²SCAN puts the filled 5f levels of plutonium too high and the empty ones too low, so the real gap may be much wider than r²SCAN's, as it was by 1.5 to 2 eV in our tests of three dioxides.", "With spin–orbit coupling a gap in r²SCAN is usually too narrow, so it needn't be nearer the real one than the gap without."], "caution": "Some of these results are doubtful; see the notes after them.", "structure": {"cell": {"a": 6.803, "b": 7.147, "c": 11.478, "beta": 124.02}, "sites": [["Cs", "2a", 0, 0, 0], ["Rb", "4e", 0.2161, 0.0416, 0.7296], ["Pu", "2d", 0.5, 0, 0.5], ["F", "4e", 0.1843, 0.1557, 0.4712], ["F", "4e", 0.2325, 0.7475, 0.8969], ["F", "4e", 0.4188, 0.1011, 0.2891]], "relaxed_in": "r²SCAN", "starting_structure": "a calculated one from the Alexandria database"}, "values": {"magnetic_order": "ferromagnetic", "kind_of_order_is_decided_in_this_method": false, "net_moment_μB_per_formula_unit": 5.0, "magnetisation_T": 0.25, "site_moments_μB": {"Pu": 4.37}, "with_spin_orbit": {"sizes_of_spin_moments_μB": {"Pu": 4.22}, "net_spin_moment_μB_per_formula_unit": 4.86}, "without_it_on_the_same_k_points": {"sizes_of_spin_moments_μB": {"Pu": 4.37}, "net_spin_moment_μB_per_formula_unit": 5.0}}, "ground_state": {"method": "r²SCAN", "program": "dft", "energy_above_hull_meV_per_atom": 33}, "notes_on_the_results": {"notes": ["The lowest orders that were compared lie within 1 meV per magnetic atom of each other, so in this method the crystal would order only below about 10 K, if at all, unless other pairs of spins couple more strongly.", "The magnetic order is undecided, since the lowest states are too close to rank with confidence. One of them has opposed spins and no net moment, and the values are for another."]}}